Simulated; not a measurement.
{"formula": "La3AgZn2", "space_group": "P4/mmm", "property": "orbital make-up of the electronic states", "method": {"name": "r²SCAN, with Löwdin's projections of the states", "program": "our DFT code", "known_error": "In our tests on 61 crystals, our DFT code and VASP agreed within 0.05 eV on a centre and 1 point on a share nine times in ten, but another choice of orbitals often changes a share by 10 to 60% of itself, and typically moves a centre by 0.1 eV, or by 0.3 for an early metal's d and 0.7 for a metal's p."}, "notes": ["Our DFT code projects the states on free atoms' orbitals, made orthogonal by Löwdin's method, and our own script averages over energy, so counts and shares are approximate.", "A shell's centre is the mean energy of the middle 80% of its filled states, over all its element's atoms, and its marks are the means around their 10% and 90% points. Its count includes its share of the bonds, so a formally empty shell has one too.", "In our tests against measurement (in arXiv:1505.05245 and arXiv:2007.11150), r²SCAN put the d states of Zn and Cd 1.6 to 3.2 eV too high.", "Energies are from the Fermi level, and states are counted down to −12 eV, or −17 for La 5d and Zn 3d. A shell may have gaps between its marks, so its centre is a mean and needn't be a level. Weight in a distant band can pull a mark far out, and the centre too.", "Densities of states are of both spins, and are converged to about 5%, except beside narrow peaks and in dips. Those at the Fermi level are averaged over about 0.1 eV, so beside a steep edge they take in its tail.", "The rest of the states lies in shells that aren't named, such as most elements' outer s, or in no orbital, as between the atoms. Most metals' empty p shells aren't projected on, so their neighbours' counts and shares take in part of that weight.", "The d shell of La is wide enough to take in part of the neighbours' states, so its weight in the filled states and at the Fermi level can be too high.", "The f shell of La is empty in the free atom, so its count is mixed in from other states, and its weight in the filled states and at the Fermi level depends much on the projection."], "caution": "The crystal's structure or ground state is in some doubt; see the notes after the results.", "structure": {"cell": {"a": 3.789, "c": 11.225}, "sites": [["La", "1a", 0, 0, 0], ["La", "2g", 0, 0, 0.3249], ["Ag", "1d", 0.5, 0.5, 0.5], ["Zn", "2h", 0.5, 0.5, 0.1611]], "relaxed_in": "r²SCAN", "starting_structure": "a calculated one from the Alexandria database"}, "values": {"filled_shells": {"La 5d": {"electrons_per_atom": 2.5, "centre_eV": -1.53, "lower_mark_eV": -4.4, "upper_mark_eV": -0.2}, "La 4f": {"electrons_per_atom": 0.1, "centre_eV": -1.08, "lower_mark_eV": -4.5, "upper_mark_eV": -0.1}, "Ag 4d": {"electrons_per_atom": 9.7, "centre_eV": -5.02, "lower_mark_eV": -5.2, "upper_mark_eV": -4.7}, "Zn 3d": {"electrons_per_atom": 9.9, "centre_eV": -7.12, "lower_mark_eV": -7.2, "upper_mark_eV": -7.0}}, "states_at_the_fermi_level_per_eV_per_atom": 0.89, "mean_states_per_eV_per_atom_in_ranges_from_the_fermi_level": {"−1.5 to 0 eV": 0.79, "−0.3 to 0 eV": 0.92, "0 to 0.3 eV": 0.79, "0 to 1.5 eV": 1.07}, "shares_at_the_fermi_level_percent": {"La 5d": 76, "La 4f": 6, "Ag 4d": 1, "Zn 3d": 1, "the rest": 16}, "states_at_the_fermi_level_per_eV_per_atom_of_its_element": {"La 5d": 1.35, "La 4f": 0.11, "Ag 4d": 0.058, "Zn 3d": 0.021}}, "ground_state": {"method": "r²SCAN", "program": "our DFT code", "energy_above_hull_meV_per_atom": 0, "magnetic_order": "ferromagnetic", "kind_of_order_is_decided_in_this_method": false}, "notes_on_the_results": {"notes": ["Within 1.5 eV of the Fermi level the density of states, per eV and atom and averaged over about 0.1 eV, is highest (1.84) at the upper end of that range. Within 1.5 eV of the Fermi level it is lowest (0.37) at the lower end of that range.", "The remaining notes are on the crystal's structure and ground state.", "The magnetic order is undecided, since the lowest states are too close to rank with confidence. DFT often gives a metal weak moments that the real one lacks, so this one's may not be real."]}, "run_times": {"this_property": ["Our DFT code, r²SCAN single point with density of states (6 atoms, 324 k-points, 1,734-point k-mesh for the density of states, spin-polarised): 30 s on 16 vCPUs (AMD EPYC)."]}}